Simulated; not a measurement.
{"formula": "CsLiSnCl4", "space_group": "P2_1/m", "property": "electric field gradients and quadrupole couplings", "method": {"name": "r²SCAN+rVV10", "program": "dft", "known_error": "In our tests on 74 crystals, 83 quadrupole couplings of various elements lay typically 10% from the measured ones, and within 25% four times in five, though small ones can be far off."}, "notes": ["The gradients are for atoms at rest. Vzz is the tensor's principal value of largest size. A coupling is the size of eQVzz/h, for the isotope's tabulated quadrupole moment Q (Stone, IAEA, INDC(NDS)-0833, 2021). A site's number counts its element's sites in the structure's order.", "Spin–orbit coupling is left out, which can move the gradients at and beside Sn. In our tests it moved some heavy elements' by next to nothing, and Bi's in Bi₂Se₃ by over half.", "The remaining notes are on the crystal's structure and ground state.", "The gap of a halide in r²SCAN+rVV10 is typically 25 to 35% too narrow, by our tests."], "caution": "The crystal's structure or ground state is in some doubt; see the notes after the results.", "values": {"sites": {"Cs": {"Vzz_1e21_V_per_m2": 0.67, "asymmetry": 0.34, "isotope": "133Cs", "quadrupole_coupling_size_MHz": 0.056, "highest_NQR_line_MHz": 0.012}, "Li": {"Vzz_1e21_V_per_m2": -0.139, "asymmetry": 0.56, "isotope": "7Li", "quadrupole_coupling_size_MHz": 0.134, "highest_NQR_line_MHz": 0.071}, "Sn": {"Vzz_1e21_V_per_m2": -13.8, "asymmetry": 0.02}, "Cl1": {"Vzz_1e21_V_per_m2": 1.99, "asymmetry": 0.08, "Vzz_axis": "at 16° to its shortest bond (to Li)", "isotope": "35Cl", "quadrupole_coupling_size_MHz": 3.94, "highest_NQR_line_MHz": 1.97}, "Cl2": {"Vzz_1e21_V_per_m2": 9.52, "asymmetry": 0.18, "Vzz_axis": "along a (towards a neighbouring Sn)", "isotope": "35Cl", "quadrupole_coupling_size_MHz": 18.8, "highest_NQR_line_MHz": 9.45}, "Cl3": {"Vzz_1e21_V_per_m2": 10.4, "asymmetry": 0.16, "Vzz_axis": "towards a neighbouring Sn", "isotope": "35Cl", "quadrupole_coupling_size_MHz": 20.6, "highest_NQR_line_MHz": 10.4}}}, "structure": {"cell": {"a": 6, "b": 7.147, "c": 10.249, "beta": 115.61}, "sites": [["Cs", "2e", 0.1826, 0.25, 0.4278], ["Li", "2e", 0.7034, 0.25, 0.802], ["Sn", "2e", 0.3452, 0.25, 1.0281], ["Cl", "2e", 0.8462, 0.25, 0.6341], ["Cl", "2e", 0.9339, 0.25, 0.0569], ["Cl", "4f", 0.55, 0.0144, 0.2329]], "relaxed_in": "r²SCAN+rVV10", "starting_structure": "a calculated one from the Alexandria database"}, "ground_state": {"method": "r²SCAN+rVV10", "program": "dft", "energy_above_hull_meV_per_atom": 45, "magnetic_order": "none"}, "notes_on_the_results": {"notes": ["By Löwdin's projections, Cl1's p orbital along the axis of Vzz holds 1.87 electrons, and the two across it 1.88 each on average; Cl2's p orbital along the axis of Vzz holds 1.70 electrons, and the two across it 1.90 each on average; Cl3's p orbital along the axis of Vzz holds 1.68 electrons, and the two across it 1.90 each on average. These counts move charge from anions to cations, so they compare only between sites with like neighbours, and to about 0.03 electron. In our tests such counts followed large changes of a gradient, but not always those of about 10%.", "The remaining notes are on the crystal's structure and ground state.", "The crystal's relaxation moved far from the starting structure."]}, "run_times": {"this_property": ["r²SCAN+rVV10 single point with electric field gradients (14 atoms, 96 k-points): 10 s on 16 vCPUs (Intel Xeon).", "r²SCAN+rVV10 single point (14 atoms, 96 k-points): 19 s on 16 vCPUs (Intel Xeon).", "Together these used 7.7 vCPU-minutes."]}}